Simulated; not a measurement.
{"material": "amorphous Al₀.₆Zr₀.₄O₁.₇ on Si", "family": "amorphous insulators on silicon, germanium and other cubic channels", "design": {"channel": "Si", "host": "Al", "guest": "Zr", "share": 0.4, "nitrogen": 0}, "what": "one cell of amorphous Al₀.₆Zr₀.₄O₁.₇", "formula": "Al24Zr16O68", "method": "Quenched from the melt with the learned potential PET-MAD, which also gave the vibrations, and relaxed with its cell in r²SCAN (our DFT code). The gap with vibrations is from one snapshot, so its difference from the gap at rest is noisy. A gap is at Γ. It passes over one filled level for every 20 anions, and up to as many empty ones that are spread over fewer than ten atoms. The optical permittivity is from r²SCAN in VASP.", "check_against_measurements": {"summary": "This method failed its check, against internal photoemission from one group on 12 channels and photoemission from seven groups on silicon. Between channels, a change in the insulator's conduction edge over the channel's valence edge was 0.68 eV off (root mean square), where 0.5 was allowed and predicting no change gives 0.70. A change of insulator was 0.69 eV off for electrons, against 0.64, and 0.87 for holes, against 0.92. Without silica, both were about twice as far off as predicting no change. Against internal photoemission, the conduction edges of insulators other than silica lay 0.5 eV too low on silicon, on average, and 0.5 eV too high on germanium. Barriers for holes were 0.7 eV too high on average, and Al₂O₃'s and HfO₂'s on silicon 0.9 to 2.3 eV too high. Nine of the alloy channels weren't compared, SiGe among them. The channel's gap, which the barrier for electrons subtracts, is unchecked, as are the density, the permittivity and the bonds.", "properties": {}}, "caveats": ["By our own rule, a cell is partly crystallised if its cations' strongest Bragg peak is over half a perfect crystal's. Glassy ones have 0.15 to 0.4 of it, and some lie between.", "The hybrid's gaps of these glasses can miss those of real films by about 2 eV either way. Silica's is 9.9 eV against a measured 8.9 (Afanas'ev and Stesmans, 2000)."], "quench_ps": 14.1, "partly_crystallised": false, "density_g_cm3": 4.026, "optical_permittivity_zz": 3.422, "gap_ev": {"r2scan": 4.656, "hse06": 5.784, "dielectric_dependent_pbe0": 6.965, "dielectric_dependent_pbe0_with_vibrations": 6.987}, "cations": {"Al": {"anions_around": 4.542, "median_bond_angstrom": 1.8}, "Zr": {"anions_around": 6.562, "median_bond_angstrom": 2.14}}, "largest_force_left_ev_angstrom": 0.05, "structure_from_learned_potential": {"lattice_angstrom": [[10.98, 0.0, 0.0], [0.0, 10.98, 0.0], [0.0, 0.0, 10.98]], "sites_fractional": [["O", 0.5778, 0.4872, 0.6623], ["Al", 0.721, 0.4616, 0.1226], ["O", 0.3942, 0.6226, 0.7672], ["O", 0.3889, 0.3531, 0.3262], ["Al", 0.3187, 0.7478, 0.32], ["Al", 0.8978, 0.3502, 0.6119], ["O", 0.0157, 0.4313, 0.8984], ["O", 0.0769, 0.7018, 0.5922], ["Al", 0.9173, 0.5682, 0.9309], ["O", 0.0193, 0.6491, 0.8201], ["O", 0.7881, 0.2191, 0.0642], ["Zr", 0.6236, 0.7536, 0.4551], ["Al", 0.6416, 0.1484, 0.8046], ["O", 0.8296, 0.4104, 0.2329], ["O", 0.7831, 0.113, 0.8681], ["O", 0.8001, 0.0277, 0.194], ["Al", 0.43, 0.0182, 0.887], ["Al", 0.4859, 0.6358, 0.904], ["O", 0.7454, 0.6406, 0.5512], ["O", 0.7452, 0.8947, 0.993], ["O", 0.081, 0.2142, 0.7911], ["O", 0.3432, 0.3356, 0.8342], ["O", 0.808, 0.8422, 0.7398], ["O", 0.5509, 0.4965, 0.9302], ["O", 0.9626, 0.0949, 0.9992], ["Al", 0.0737, 0.139, 0.6508], ["Zr", 0.3765, 0.45, 0.6776], ["O", 0.2884, 0.8445, 0.6368], ["O", 0.7972, 0.1229, 0.4164], ["O", 0.6849, 0.6181, 0.1255], ["O", 0.833, 0.3352, 0.7585], ["O", 0.1633, 0.9673, 0.1372], ["O", 0.9702, 0.4927, 0.6279], ["Al", 0.4276, 0.7754, 0.7297], ["Zr", 0.691, 0.4629, 0.8087], ["Zr", 0.7955, 0.2172, 0.2482], ["O", 0.586, 0.9842, 0.7845], ["O", 0.1485, 0.9277, 0.9085], ["O", 0.3201, 0.5337, 0.504], ["O", 0.5911, 0.3576, 0.1372], ["Zr", 0.2723, 0.8358, 0.0252], ["O", 0.4404, 0.7772, 0.418], ["Al", 0.5926, 0.9911, 0.6136], ["Zr", 0.3255, 0.0281, 0.2187], ["O", 0.9643, 0.2149, 0.5634], ["O", 0.6135, 0.303, 0.8381], ["O", 0.3571, 0.5975, 0.2653], ["O", 0.3915, 0.6814, 0.0184], ["Zr", 0.2286, 0.3089, 0.1635], ["Al", 0.6893, 0.8626, 0.8411], ["O", 0.52, 0.1414, 0.926], ["Zr", 0.9026, 0.2683, 0.9178], ["Al", 0.6667, 0.5003, 0.5284], ["Al", 0.1081, 0.047, 0.0122], ["O", 0.653, 0.1455, 0.6332], ["O", 0.2713, 0.9447, 0.4076], ["Al", 0.6955, 0.2173, 0.496], ["Zr", 0.8426, 0.948, 0.3759], ["O", 0.2151, 0.1772, 0.3017], ["Al", 0.8077, 0.0524, 0.0258], ["O", 0.9749, 0.2409, 0.286], ["O", 0.5676, 0.552, 0.4156], ["Zr", 0.3535, 0.1845, 0.4677], ["Zr", 0.7768, 0.7681, 0.1344], ["O", 0.7057, 0.8048, 0.3025], ["O", 0.3623, 0.8687, 0.8459], ["O", 0.0896, 0.3727, 0.4271], ["Zr", 0.8961, 0.7075, 0.6665], ["Al", 0.4183, 0.5023, 0.38], ["O", 0.3506, 0.8437, 0.2007], ["O", 0.1869, 0.1701, 0.539], ["Al", 0.3115, 0.581, 0.1129], ["O", 0.7601, 0.3676, 0.5259], ["O", 0.4547, 0.1151, 0.3219], ["O", 0.6331, 0.2621, 0.352], ["Al", 0.0664, 0.507, 0.7651], ["Al", 0.3849, 0.8971, 0.5159], ["Zr", 0.4821, 0.3184, 0.9788], ["Al", 0.2237, 0.9407, 0.7625], ["Al", 0.988, 0.4087, 0.2955], ["Al", 0.5041, 0.2639, 0.2508], ["O", 0.382, 0.9868, 0.0385], ["O", 0.9208, 0.6528, 0.0703], ["O", 0.4233, 0.3103, 0.5719], ["O", 0.3996, 0.2167, 0.1271], ["Al", 0.23, 0.2217, 0.8525], ["O", 0.0975, 0.9798, 0.6637], ["O", 0.1829, 0.6811, 0.1061], ["Zr", 0.0381, 0.672, 0.2212], ["O", 0.688, 0.9258, 0.4976], ["O", 0.3314, 0.4318, 0.0666], ["O", 0.1928, 0.47, 0.6797], ["O", 0.1662, 0.7225, 0.3705], ["Al", 0.0706, 0.1904, 0.4125], ["O", 0.0233, 0.0213, 0.41], ["O", 0.9861, 0.5635, 0.3581], ["O", 0.8023, 0.4417, 0.98], ["O", 0.9196, 0.8326, 0.5021], ["Zr", 0.1032, 0.8744, 0.5004], ["O", 0.3023, 0.0848, 0.7998], ["O", 0.8031, 0.6067, 0.8132], ["Zr", 0.127, 0.5449, 0.5009], ["O", 0.5734, 0.7511, 0.8422], ["O", 0.1846, 0.1976, 0.0108], ["O", 0.1049, 0.4436, 0.1842], ["O", 0.4464, 0.0412, 0.5555], ["O", 0.931, 0.8155, 0.241], ["O", 0.5228, 0.8312, 0.6136]]}, "structure_after_r2scan": {"lattice_angstrom": [[11.022, 0.047, -0.002], [0.047, 10.861, -0.039], [-0.002, -0.039, 11.01]], "sites_fractional": [["O", 0.5781, 0.4934, 0.6611], ["Al", 0.7201, 0.4614, 0.1217], ["O", 0.3959, 0.6221, 0.7718], ["O", 0.3885, 0.3548, 0.3281], ["Al", 0.3138, 0.7588, 0.3243], ["Al", 0.896, 0.349, 0.6134], ["O", 0.0128, 0.431, 0.8957], ["O", 0.0771, 0.7006, 0.5936], ["Al", 0.9137, 0.5682, 0.9279], ["O", 0.0156, 0.6503, 0.819], ["O", 0.7897, 0.2208, 0.0651], ["Zr", 0.6245, 0.7529, 0.4527], ["Al", 0.64, 0.1495, 0.803], ["O", 0.8281, 0.4109, 0.233], ["O", 0.7807, 0.116, 0.8681], ["O", 0.7993, 0.0264, 0.1926], ["Al", 0.4334, 0.02, 0.8886], ["Al", 0.488, 0.6371, 0.9075], ["O", 0.7469, 0.64, 0.5479], ["O", 0.7445, 0.8963, 0.9911], ["O", 0.0823, 0.2128, 0.7909], ["O", 0.3402, 0.3379, 0.8388], ["O", 0.8046, 0.8443, 0.7367], ["O", 0.5532, 0.4966, 0.934], ["O", 0.9611, 0.0925, 0.9973], ["Al", 0.0773, 0.1389, 0.6491], ["Zr", 0.3772, 0.4508, 0.6797], ["O", 0.2931, 0.8419, 0.6401], ["O", 0.7994, 0.1235, 0.4156], ["O", 0.6841, 0.62, 0.1241], ["O", 0.8292, 0.3328, 0.7579], ["O", 0.1652, 0.9693, 0.1363], ["O", 0.9714, 0.4904, 0.6277], ["Al", 0.4309, 0.775, 0.7313], ["Zr", 0.6881, 0.4613, 0.8075], ["Zr", 0.7951, 0.2171, 0.2484], ["O", 0.5835, 0.9859, 0.7829], ["O", 0.1504, 0.9298, 0.9076], ["O", 0.3214, 0.5336, 0.5079], ["O", 0.5905, 0.3568, 0.1374], ["Zr", 0.2732, 0.8367, 0.0249], ["O", 0.443, 0.7747, 0.4173], ["Al", 0.5923, 0.9901, 0.6118], ["Zr", 0.3284, 0.0303, 0.2143], ["O", 0.9684, 0.2161, 0.5627], ["O", 0.5974, 0.3043, 0.8249], ["O", 0.3541, 0.6026, 0.269], ["O", 0.3923, 0.682, 0.0201], ["Zr", 0.2275, 0.3124, 0.1666], ["Al", 0.6889, 0.8635, 0.8404], ["O", 0.527, 0.1403, 0.9338], ["Zr", 0.9017, 0.267, 0.9172], ["Al", 0.6661, 0.5005, 0.5277], ["Al", 0.1069, 0.0482, 0.0129], ["O", 0.6531, 0.144, 0.6311], ["O", 0.2709, 0.9283, 0.4064], ["Al", 0.6951, 0.216, 0.495], ["Zr", 0.8437, 0.946, 0.3764], ["O", 0.2162, 0.1762, 0.3014], ["Al", 0.8059, 0.0533, 0.0253], ["O", 0.9746, 0.2397, 0.2862], ["O", 0.5677, 0.5501, 0.4144], ["Zr", 0.3561, 0.1878, 0.467], ["Zr", 0.7776, 0.7702, 0.1342], ["O", 0.709, 0.8044, 0.303], ["O", 0.3644, 0.8692, 0.8477], ["O", 0.0966, 0.3707, 0.4224], ["Zr", 0.8943, 0.7073, 0.6651], ["Al", 0.4169, 0.507, 0.3814], ["O", 0.3528, 0.8441, 0.1987], ["O", 0.1903, 0.1675, 0.5375], ["Al", 0.3132, 0.5855, 0.1168], ["O", 0.7599, 0.3665, 0.5264], ["O", 0.4544, 0.1146, 0.3216], ["O", 0.6316, 0.2614, 0.3522], ["Al", 0.0667, 0.5071, 0.7646], ["Al", 0.386, 0.8932, 0.5181], ["Zr", 0.4802, 0.3196, 0.9788], ["Al", 0.2271, 0.9411, 0.7634], ["Al", 0.9861, 0.4081, 0.2967], ["Al", 0.5038, 0.2648, 0.2508], ["O", 0.383, 0.9889, 0.038], ["O", 0.9191, 0.6515, 0.0684], ["O", 0.4273, 0.3091, 0.5752], ["O", 0.3974, 0.2176, 0.1285], ["Al", 0.2285, 0.2236, 0.8552], ["O", 0.102, 0.9788, 0.6634], ["O", 0.1828, 0.6834, 0.1065], ["Zr", 0.0379, 0.6654, 0.2194], ["O", 0.6877, 0.9263, 0.4958], ["O", 0.3297, 0.4339, 0.0708], ["O", 0.1933, 0.4691, 0.6806], ["O", 0.1633, 0.7167, 0.3708], ["Al", 0.0735, 0.189, 0.4104], ["O", 0.0254, 0.0194, 0.4103], ["O", 0.9838, 0.5625, 0.3609], ["O", 0.7996, 0.4404, 0.978], ["O", 0.9193, 0.8316, 0.503], ["Zr", 0.1027, 0.8706, 0.501], ["O", 0.3053, 0.0871, 0.8021], ["O", 0.8011, 0.6049, 0.8088], ["Zr", 0.1274, 0.5434, 0.5008], ["O", 0.574, 0.7519, 0.8439], ["O", 0.1824, 0.2007, 0.0128], ["O", 0.0994, 0.4472, 0.1832], ["O", 0.4456, 0.04, 0.5526], ["O", 0.9316, 0.8123, 0.2408], ["O", 0.5249, 0.8293, 0.6141]]}, "run_times": ["r²SCAN and HSE06 on the channel's crystal in our DFT code (8 atoms): 26 s on 16 vCPUs (Intel Xeon).", "melt, quench and vibrations of the glass with PET-MAD, 6 runs (108 atoms): 985 to 3,198 s each on 4 vCPUs (AMD EPYC, Intel Xeon).", "r²SCAN relaxation of the glass in our DFT code, 6 runs (108 atoms): 69 to 282 s each on 16 vCPUs (AMD EPYC, Intel Xeon).", "levels of the glass in our DFT code, once with HSE06 and twice with dielectric-dependent PBE0, 6 runs (108 atoms): 236 to 320 s each on 16 vCPUs (AMD EPYC).", "melt and quench of the insulator on the channel with PET-MAD, 10 runs (231 atoms): 804 to 1,503 s each on 16 vCPUs (AMD EPYC, Intel Xeon).", "r²SCAN relaxation of the stack in our DFT code, 10 runs (231 atoms): 102 to 413 s each on 16 vCPUs (AMD EPYC, Intel Xeon)."]}